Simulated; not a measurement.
{"formula": "Mo6GaAl", "space_group": "Pm-3", "property": "relaxed structure and formation energy", "method": {"name": "r²SCAN", "program": "dft", "known_error": "On alloys and other crystals with few anions or none in our tests, it missed measured formation enthalpies by 0.05 eV per atom and volumes by 1.5% on average. Its competing phases and elements may have used any of our builds. Put on one zero, their energies agreed within 0.13 meV per atom in nine of ten, but about one magnetic run in fifty ended in another state."}, "notes": ["A learned potential took the relaxation's first steps, and DFT finished it. No distortion of lower symmetry was looked for, except any that an order of spins or orbitals brings, so the crystal may be unstable against one.", "The hull is built from a list of measured and predicted phases of these elements, in the same method. Most of those were relaxed by a learned potential and then loosely by DFT, which in a few left the potential's cell as it was.", "In our tests the cohesive energies of 22 transition metals missed by 0.4 eV per atom on average, and a compound carries its elements' errors in proportion.", "The states at the Fermi level are averaged over about 0.1 eV.", "The formation energy is relative to bcc Mo, α-Ga and fcc Al.", "Our list of phases has no other structure of this formula, so none was compared."], "values": {"formation_energy_eV_per_atom": -0.222, "energy_above_hull_meV_per_atom": 0, "cohesive_energy_eV_per_atom": 5.25, "band_gap_eV": 0.0, "states_at_fermi_level_per_eV_per_atom": 0.45, "unenhanced_sommerfeld_coefficient_mJ_per_K2_per_mol_of_atoms": 1.06, "density_g_per_cm3": 9.25, "volume_Å3_per_atom": 15.09, "magnetic_order": "none", "dimensions_of_bonding": 3, "is_polar": false, "nearest_neighbours_Å": {"Mo–Mo": 2.47, "Mo–Al": 2.76, "Mo–Ga": 2.76}, "neighbours": {"Mo": "10 Mo (2 at 2.47 and 8 at 3.03 Å), 2 Al at 2.76 Å and 2 Ga at 2.76 Å", "Ga": "12 Mo at 2.76 Å [icosahedron]", "Al": "12 Mo at 2.76 Å [icosahedron]"}, "lowest_mixture_of_other_formulas": [{"formula": "Mo3Al", "space_group": "Pm-3n", "share_of_atoms": 0.5, "formation_energy_eV_per_atom": -0.257, "structure_is_from": "the Materials Project"}, {"formula": "Mo3Ga", "space_group": "Pm-3n", "share_of_atoms": 0.5, "formation_energy_eV_per_atom": -0.187, "structure_is_from": "the Materials Project"}], "energy_above_that_mixture_meV_per_atom": 0}, "structure": {"cell": {"a": 4.942}, "sites": [["Mo", "6f", 0.2502, 0, 0.5], ["Ga", "1a", 0, 0, 0], ["Al", "1b", 0.5, 0.5, 0.5]], "relaxed_in": "r²SCAN", "before_relaxation": {"source": "a calculated one from the Open Quantum Materials Database", "space_group": "Pm-3", "cell": {"a": 4.972}, "sites": [["Mo", "6f", 0.2501, 0, 0.5], ["Ga", "1a", 0, 0, 0], ["Al", "1b", 0.5, 0.5, 0.5]]}}, "notes_on_the_results": {"notes": ["The relaxed crystal is itself among the listed phases, one from OQMD.", "No lower state came from starting with parallel spins."]}, "run_times": {"relaxation_and_ground_state": ["The learned potential PET-MAD, first guess at the structure, which DFT may not use (8 atoms): 9 s on 4 vCPUs (AMD EPYC).", "r²SCAN single point, 5 runs (8 atoms): from 5 s (250 k-points, light settings) to 9 s (250 k-points, spin-polarised, light settings) on 4 vCPUs (AMD EPYC), summing to 34 s.", "r²SCAN relaxation (8 atoms, 432 k-points, 4 steps): 12 s on 4 vCPUs (AMD EPYC).", "r²SCAN single point with band energies (8 atoms, 432 k-points, bands at 139 k-points): 14 s on 4 vCPUs (AMD EPYC).", "Together these used 4.6 vCPU-minutes."]}}